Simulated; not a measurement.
{"formula": "MgHfRh2Ga2", "space_group": "P-3m1", "property": "electric field gradients and quadrupole couplings", "method": {"name": "r²SCAN", "program": "dft", "known_error": "In our tests on 74 crystals, 83 quadrupole couplings of various elements lay typically 10% from the measured ones, and within 25% four times in five, though small ones can be far off."}, "notes": ["The gradients are for atoms at rest. Vzz is the tensor's principal value of largest size. A coupling is the size of eQVzz/h, for the isotope's tabulated quadrupole moment Q (Stone, IAEA, INDC(NDS)-0833, 2021).", "Spin–orbit coupling is left out, which can move the gradients at and beside Hf. In our tests it moved some heavy elements' by next to nothing, and Bi's in Bi₂Se₃ by over half."], "caution": "Some of these results are doubtful; see the notes after them.", "values": {"sites": {"Mg": {"Vzz_1e21_V_per_m2": -0.6, "asymmetry": 0.0, "isotope": "25Mg", "quadrupole_coupling_size_MHz": 2.87, "highest_NQR_line_MHz": 0.862}, "Hf": {"Vzz_1e21_V_per_m2": -7.04, "asymmetry": 0.0, "isotope": "177Hf", "quadrupole_coupling_size_MHz": 574, "highest_NQR_line_MHz": 123}, "Rh": {"Vzz_1e21_V_per_m2": 10.9, "asymmetry": 0.0}, "Ga": {"Vzz_1e21_V_per_m2": 12.6, "asymmetry": 0.0, "Vzz_axis": "along c", "isotope": "69Ga", "quadrupole_coupling_size_MHz": 51.9, "highest_NQR_line_MHz": 26.0}}}, "structure": {"cell": {"a": 4.329, "c": 5.926}, "sites": [["Mg", "1a", 0, 0, 0], ["Hf", "1b", 0, 0, 0.5], ["Rh", "2d", "1/3", "2/3", 0.245], ["Ga", "2d", "1/3", "2/3", 0.7559]], "relaxed_in": "r²SCAN", "starting_structure": "a calculated one from the Alexandria database"}, "ground_state": {"method": "r²SCAN", "program": "dft", "energy_above_hull_meV_per_atom": 101, "magnetic_order": "none"}, "notes_on_the_results": {"notes": ["By Löwdin's projections, Ga's p orbital along the axis of Vzz holds 0.71 electrons, and the two across it 0.94 each on average. These counts move charge from anions to cations, so they compare only between sites with like neighbours, and to about 0.03 electron. In our tests such counts followed large changes of a gradient, but not always those of about 10%.", "At Mg, Hf and Rh, a coarser mesh of k-points may change the gradient by up to a quarter, or by 0.04 × 10²¹ V/m² where it is small."]}, "run_times": {"this_property": ["r²SCAN single point with electric field gradients (6 atoms, 4,500 k-points): 21 s on 16 vCPUs (Intel Xeon).", "r²SCAN single point with electric field gradients (6 atoms, 2,304 k-points): 43 s on 4 vCPUs (Intel Xeon).", "r²SCAN single point (6 atoms, 972 k-points): 25 s on 4 vCPUs (Intel Xeon).", "Together these used 10 vCPU-minutes."]}}